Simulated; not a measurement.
{"film": "amorphous Al₃O₃N", "guest": "Os", "charge": "+1", "method": "Plane-wave PAW DFT in our DFT code, at Γ, in fixed periodic cells with one added atom of the guest. Many starts were proposed by a learned potential, and r²SCAN found every structure here, with a cutoff of 330 eV, coarse grids and a held total spin. Energies are single points at those structures, with a free spin and the program's search for lower electronic states, in r²SCAN, r²SCAN+rVV10 and PBEsol at 570 eV, and in HSE06 and DD-PBE0 at 510 eV. (The cutoffs are smooth, and the program's warnings quote their upper ends, 10% higher.) Another method may prefer another site, spin or path than r²SCAN's. DD-PBE0 is PBE0 with 1/ε∞ of exact exchange, here 0.31. A full shell with a wide gap was tested for a magnetic state only in r²SCAN. There is no spin–orbit coupling, and no thermal or zero-point term. A cell's highest filled and lowest empty Kohn–Sham levels are given where they lie at the guest, shifted for its images, which can put them outside the gap.", "cells": "The film is modelled by 6 periodic cells, with no surface, which were chosen from 12 for a low energy and a wide gap. First the learned potential PET-MAD-S 1.6 quenched them from the melt at a median rate of about 60 K/ps, with springs to keep hot anions from pairing. r²SCAN, in an earlier build of our DFT code, then aged each by keeping whichever of over 100 local disturbances lowered it, and r²SCAN+rVV10 relaxed it to zero stress. This record uses 2 of them.", "check_against_measurements": "This film and charge haven't been checked. In the method's main check, which it missed, singly charged ions' barriers in SiO₂ and As₂Se₃ were about a quarter too low. Six looser comparisons were from 56% too low to 31% too high, and four disputed or doubtful measurements were missed by factors of 2 to 9.", "known_errors": "Cells' barriers scatter by a median 21% of their mean. A missed chain leaves a barrier too high, and a missed site too low. Searched twice as hard from another seed, 11 barriers under 2.8 eV moved by a mean of 7% (37% at worst). Higher ones are usually too high: 11 moved by a mean of 12% (39% at worst), mostly downwards. The RPA, at r²SCAN's structures, differed from 113 full shells' barriers by a mean of 4%, and VASP's r²SCAN from 14 barriers by 1%. In cells four times as large, 9 barriers at charge +1 moved by a mean of 1.4%, and 3 other saddles weren't found again. Real films have rarer and deeper traps, and other defects, than a few small cells do.", "film_alone": {"atoms_in_a_cell": {"Al": 48, "N": 16, "O": 48}, "density_g_per_cm3": 3.19, "r²SCAN_permittivity_at_Γ_as_a_median_of_three_cells": {"static": 8.93, "optical": 3.19}, "gap_at_Γ_eV": {"r²SCAN": 3.8, "r²SCAN+rVV10": 3.74, "PBEsol": 3.14, "HSE06": 4.7, "DD-PBE0": 5.99}}, "definitions": "A cell's barrier is the highest top on the lowest chain of hops found that takes the guest from its lowest site to a site at least 10 Å away, and counts from the lowest site. The search, in r²SCAN, pulled the guest from the low sites in many directions, ran elastic bands between some of them, converged the saddles that mattered, and relaxed to both sides of each. The other methods were run only at the first site and r²SCAN's one or two highest tops, so they can miss their own highest. It's that atom's own barrier, with no field and no other defect. The charge is the whole cell's, and the barrier has no correction for its images. The film's strain energy is that of its atoms as they stand, with the guest taken away, over the untouched film. Its lasting change compares the last site with the first, each emptied and relaxed. Two of the film's atoms count as bonded up to 0.33 Å over their covalent radii's sum, unless both are Si, Ge, B or P and they share two or more N, O or C neighbours. A bond is listed as broken or made only if their distance also changes by over 0.5 Å, and a metal's contacts with metals, Si or Ge aren't listed.", "this_charge's_mean_energy_over_the_stablest_at_mid-gap_eV": {"r²SCAN": 0.0, "HSE06": 0.08}, "mean_barrier_eV": {"r²SCAN": 2.57, "r²SCAN+rVV10": 2.58, "PBEsol": 2.79, "HSE06": 2.62, "DD-PBE0": 2.58}, "methods_spread_percent_of_r²SCAN's": 9, "methods_agree_on_the_cells'_order": false, "rates": {"about": "log₁₀ of the rate a second of such a move, from each method's mean barrier, with an assumed prefactor of 10¹³ a second, no field, and the film and the charge unchanged. An error of 0.2 eV is 1.5 powers of ten at 400 °C.", "100 °C": {"r²SCAN": -21.7, "r²SCAN+rVV10": -21.8, "PBEsol": -24.7, "HSE06": -22.4, "DD-PBE0": -21.8, "r²SCAN's_slowest_and_fastest_cells": [-22.3, -21.3]}, "400 °C": {"r²SCAN": -6.2, "r²SCAN+rVV10": -6.3, "PBEsol": -7.9, "HSE06": -6.6, "DD-PBE0": -6.3, "r²SCAN's_slowest_and_fastest_cells": [-6.6, -6.0]}}, "by_cell": {"cell 1": {"search": "11 paths that a learned potential proposed, 254 pulls and 16 bands met 172 sites and 42 converged saddles, in 10,933 force calls, of which the last 4,882 gained little or nothing.", "barrier_eV": {"r²SCAN": 2.61, "r²SCAN+rVV10": 2.61, "PBEsol": 2.9, "HSE06": 2.61, "DD-PBE0": 2.55}, "r²SCAN": {"lowest_site": {"film's_bonds_changed": {"broken": {"Al–N": 2, "Al–O": 4}, "made": {"Al–O": 4}}, "neighbours_Å": "N 1.85, N 2.10, O 2.10, Al 2.49, Al 2.49", "guest's_Bader_charge_e": -0.17, "cell's_moment_μB": 1.0, "guest's_Hirshfeld_moment_μB": 0.66, "highest_filled_level": {"over_the_film's_valence_edge_eV": 1.29, "share_on_the_guest": 0.52}, "lowest_empty_level": {"over_the_film's_valence_edge_eV": 2.77, "share_on_the_guest": 0.57}, "film's_strain_energy_eV": 5.78, "atoms_within_3.6_Å_of_the_guest_xyz": "N 1.71 0.67 0.20; N -1.98 0.68 -0.11; O -1.24 -1.43 -0.91; Al -0.41 -0.50 2.40; Al 0.38 -2.40 -0.54; Al 2.47 -0.56 -0.94; Al -1.36 2.37 0.41; O -0.04 2.58 -0.99; Al -1.99 0.05 -1.95; Al -2.61 -1.00 0.47; Al 2.24 0.28 1.88; O -0.72 1.96 2.06; O 1.89 -0.57 -2.60; N -1.94 -1.53 2.18; O 2.37 -2.26 -0.39; N 1.37 -0.88 2.95; N -0.61 0.06 -3.39; Al 1.17 1.07 -3.23"}, "highest_top": {"distance_from_the_lowest_site_Å": 8.6, "film's_bonds_changed_since_then": {"broken": {"Al–O": 7}, "made": {"Al–O": 8, "Al–N": 2}}, "neighbours_Å": "O 1.91, O 1.94, Al 2.41, O 2.45", "guest's_Bader_charge_e": 0.24, "cell's_moment_μB": 3.0, "guest's_Hirshfeld_moment_μB": 2.15, "highest_filled_level": {"over_the_film's_valence_edge_eV": 0.19, "share_on_the_guest": 0.63}, "lowest_empty_level": {"over_the_film's_valence_edge_eV": 1.81, "share_on_the_guest": 0.64}, "film's_strain_energy_eV": 3.23, "atoms_within_3.6_Å_of_the_guest_xyz": "O -0.55 1.55 0.97; O -0.59 -1.11 -1.48; Al 1.86 -1.35 0.73; O 2.38 0.56 -0.18; Al -0.68 2.27 -0.84; Al -2.34 -0.58 -1.19; O -2.06 1.26 -1.42; Al 0.12 1.42 2.63; Al 0.33 -2.60 -1.52; O 0.79 -2.44 1.66; O 1.99 -2.15 -0.89; Al 2.01 2.18 -0.84; N 0.76 2.08 -2.14; Al -0.46 -1.82 2.73; N -0.50 -0.10 3.42; O 1.92 1.72 2.43; O 1.24 3.31 0.26"}, "hops": [{"top_eV": 2.48, "neighbours_at_the_top_Å": "N 1.88, O 1.97, Al 2.38, Al 2.40, Al 2.45, N 2.62", "next_site_eV": 0.63, "neighbours_there_Å": "N 2.09, N 2.16, O 2.18, N 2.21, Al 2.28", "guest_moves_Å": 1.8, "film's_largest_move_Å": 1.6, "lesser_sites_passed": 1}, {"top_eV": 1.93, "neighbours_at_the_top_Å": "N 1.93, N 2.01, Al 2.33, O 2.51", "next_site_eV": 0.62, "neighbours_there_Å": "N 1.93, O 1.95, Al 2.40, O 2.63, O 2.63", "guest_moves_Å": 3.8, "film's_largest_move_Å": 1.3, "lesser_sites_passed": 5}, {"top_eV": 1.25, "neighbours_at_the_top_Å": "N 1.94, O 2.00, O 2.26, Al 2.41, O 2.60", "next_site_eV": 0.97, "neighbours_there_Å": "N 1.94, O 2.03, O 2.14, Al 2.41, O 2.61", "guest_moves_Å": 0.3, "film's_largest_move_Å": 1.1}, {"top_eV": 2.55, "neighbours_at_the_top_Å": "N 1.95, O 1.98, Al 2.50, O 2.51, O 2.56", "next_site_eV": 1.29, "neighbours_there_Å": "O 2.01, O 2.02, O 2.09, O 2.24, Al 2.35", "guest_moves_Å": 2.7, "film's_largest_move_Å": 0.7, "lesser_sites_passed": 2}, {"top_eV": 2.61, "neighbours_at_the_top_Å": "O 1.91, O 1.94, Al 2.41, O 2.45", "next_site_eV": 1.07, "neighbours_there_Å": "O 1.99, O 2.12, O 2.15, N 2.27, Al 2.36, Al 2.44", "guest_moves_Å": 1.9, "film's_largest_move_Å": 1.1}, {"top_eV": 2.59, "neighbours_at_the_top_Å": "N 2.06, O 2.08, O 2.19, Al 2.41, O 2.55, O 2.58, Al 2.63, Al 2.81", "next_site_eV": 2.16, "neighbours_there_Å": "O 2.14, O 2.17, N 2.19, O 2.20, O 2.33, Al 2.43, Al 2.66, Al 3.18", "guest_moves_Å": 1.5, "film's_largest_move_Å": 1.1, "lesser_sites_passed": 1}], "film's_bonds_changed_at_the_end": {"broken": {"Al–O": 5}, "made": {"Al–N": 2, "Al–O": 5}}, "lasting_change_in_the_film_eV": -1.48}}, "cell 2": {"search": "8 paths that a learned potential proposed, 356 pulls and 19 bands met 192 sites and 52 converged saddles, in 14,478 force calls, of which the last 3,784 gained little or nothing.", "barrier_eV": {"r²SCAN": 2.54, "r²SCAN+rVV10": 2.55, "PBEsol": 2.67, "HSE06": 2.64, "DD-PBE0": 2.62}, "r²SCAN": {"lowest_site": {"film's_bonds_changed": {"broken": {"Al–O": 2}, "made": {"Al–O": 2}}, "neighbours_Å": "O 2.11, O 2.12, N 2.16, O 2.23, Al 2.47", "guest's_Bader_charge_e": 0.28, "cell's_moment_μB": 1.0, "guest's_Hirshfeld_moment_μB": 0.81, "highest_filled_level": {"over_the_film's_valence_edge_eV": 1.53, "share_on_the_guest": 0.66}, "lowest_empty_level": {"over_the_film's_valence_edge_eV": 2.63, "share_on_the_guest": 0.7}, "film's_strain_energy_eV": 1.69, "atoms_within_3.6_Å_of_the_guest_xyz": "O 1.58 1.40 0.11; O 0.14 -1.24 1.71; N 0.39 0.77 -1.98; O -1.99 -0.95 0.34; Al 1.48 -0.79 -1.81; Al -1.12 1.80 -1.70; Al 1.63 -1.97 1.06; Al 0.47 2.50 1.13; Al -1.57 -1.16 2.11; O -0.97 1.96 2.04; N 1.56 -2.45 -0.83; Al 2.01 1.78 -1.64; N -0.86 3.03 -0.34; Al 2.73 0.86 1.36; O 1.50 1.50 2.46; O -2.57 0.79 -1.96; O 3.00 0.26 -1.73; Al -2.57 -2.43 -0.49; Al -2.14 2.69 0.99"}, "highest_top": {"distance_from_the_lowest_site_Å": 4.7, "film's_bonds_changed_since_then": {"broken": {"Al–O": 4}, "made": {"Al–O": 4}}, "neighbours_Å": "O 1.88, O 1.92, Al 2.49, O 2.64, Al 2.66", "guest's_Bader_charge_e": 0.27, "cell's_moment_μB": 3.0, "guest's_Hirshfeld_moment_μB": 2.25, "highest_filled_level": {"over_the_film's_valence_edge_eV": 0.87, "share_on_the_guest": 0.52}, "lowest_empty_level": {"over_the_film's_valence_edge_eV": 1.92, "share_on_the_guest": 0.72}, "film's_strain_energy_eV": 5.89, "atoms_within_3.6_Å_of_the_guest_xyz": "O 1.62 -0.37 0.89; O -1.59 0.25 -1.05; Al -0.50 2.39 0.46; O -1.77 -1.92 0.38; Al -0.17 -2.53 0.81; Al 2.60 -0.06 -0.58; O 0.54 -2.55 -0.82; Al -1.15 1.53 -2.21; O -0.60 2.00 2.33; O 0.37 1.13 -3.00; Al -2.87 -1.18 -0.92; O 0.45 -2.08 2.49; N 2.66 1.68 -1.20; O -0.53 3.01 -1.54; O -1.93 -0.67 2.75; Al 2.38 2.64 0.39"}, "hops": [{"top_eV": 2.29, "top_is": "the highest point of a pull or a band, as no saddle converged", "neighbours_at_the_top_Å": "O 2.02, O 2.09, O 2.22, O 2.27, Al 2.49, O 2.50", "next_site_eV": 0.05, "neighbours_there_Å": "O 2.17, O 2.18, O 2.21, N 2.24, Al 2.56, O 2.59", "guest_moves_Å": 0.1, "film's_largest_move_Å": 0.7, "lesser_sites_passed": 1}, {"top_eV": 1.46, "neighbours_at_the_top_Å": "O 1.97, O 1.99, O 2.12, Al 2.28, Al 3.04", "next_site_eV": 0.74, "neighbours_there_Å": "O 2.01, O 2.06, O 2.07, O 2.23, Al 2.27", "guest_moves_Å": 4.4, "film's_largest_move_Å": 1.0, "lesser_sites_passed": 5}, {"top_eV": 2.54, "top_is": "the highest point of a pull or a band, as no saddle converged", "neighbours_at_the_top_Å": "O 1.88, O 1.92, Al 2.49, O 2.64, Al 2.66", "next_site_eV": 0.34, "neighbours_there_Å": "O 2.02, O 2.13, O 2.14, O 2.17, Al 2.52", "guest_moves_Å": 3.4, "film's_largest_move_Å": 1.0, "lesser_sites_passed": 2}, {"top_eV": 1.54, "neighbours_at_the_top_Å": "O 2.09, O 2.12, O 2.20, O 2.38, Al 2.46, Al 2.65, N 2.70", "next_site_eV": 0.8, "neighbours_there_Å": "O 2.08, O 2.11, O 2.17, N 2.22, Al 2.45, Al 2.58", "guest_moves_Å": 1.2, "film's_largest_move_Å": 1.0, "lesser_sites_passed": 1}, {"top_eV": 2.53, "top_is": "the highest point of a pull or a band, as no saddle converged", "neighbours_at_the_top_Å": "N 2.04, O 2.13, O 2.26, O 2.38, Al 2.47", "next_site_eV": 0.98, "neighbours_there_Å": "O 2.00, N 2.06, O 2.10, O 2.12, Al 2.31", "guest_moves_Å": 2.3, "film's_largest_move_Å": 1.1, "lesser_sites_passed": 5}, {"top_eV": 2.31, "neighbours_at_the_top_Å": "O 2.00, O 2.00, O 2.09, Al 2.40, Al 2.41, N 2.51", "next_site_eV": 1.83, "neighbours_there_Å": "O 2.03, O 2.04, O 2.09, O 2.14, Al 2.38, Al 2.39", "guest_moves_Å": 1.3, "film's_largest_move_Å": 1.6}], "film's_bonds_changed_at_the_end": {"broken": {"Al–O": 7, "Al–N": 1}, "made": {"Al–O": 6}}, "lasting_change_in_the_film_eV": 2.69}}}, "doubts": ["Some of these results are doubtful; see the notes after them."], "notes_on_the_results": {"doubts": ["At the highest top in cell 1, the state in r²SCAN, r²SCAN+rVV10, PBEsol, HSE06 and DD-PBE0 has a moment of about 3 μB, but the structure was found with 1.", "In cell 1 the single points put the barrier far from the search's own, so an electronic state probably differs.", "At the highest top in cell 2, the state in r²SCAN, r²SCAN+rVV10, HSE06 and DD-PBE0 has a moment of about 3 μB, but the structure was found with 1.", "The highest top in cell 2 is the highest point of a pull or a band, as no saddle converged, so it's rough, and more often too high than too low.", "In cell 2 the guest leaves the film damaged, so a lower way probably exists, which may be a collective one."]}, "run_times": ["further relaxations at one charge, in r²SCAN at the searches' cutoff, in our DFT code, 2 runs (113 atoms): 122 to 129 s each on one H100.", "a stretch of the search for hops, in r²SCAN at the searches' cutoff, in our DFT code, 5 runs (113 atoms): 890 to 1,596 s each on one H100.", "searches for saddles and their ends with a learned potential, and not DFT, 4 runs (113 atoms): 323 to 600 s each on one shared H100.", "saddles from proposed paths, in r²SCAN at the searches' cutoff, in our DFT code, 2 runs (113 atoms): 279 to 535 s each on one H100.", "bands that could complete a lower chain, in r²SCAN at the searches' cutoff, in our DFT code, 2 runs (113 atoms): 111 to 156 s each on one H100.", "single points in r²SCAN, with the search for lower states, in our DFT code, 8 runs (112 to 113 atoms): 90 to 826 s each on 8 vCPUs (AMD EPYC 9755).", "single points in r²SCAN, then r²SCAN+rVV10, then PBEsol, with the search for lower states, in our DFT code, 6 runs (113 atoms): 183 to 438 s each on 8 vCPUs (AMD EPYC 9755).", "single points in HSE06, then DD-PBE0, with the search for lower states, in our DFT code, 6 runs (113 atoms): 26 to 51 s each on one H100.", "relaxations of the film with the guest taken out, in r²SCAN at the searches' cutoff, in our DFT code, 2 runs (112 atoms): 202 to 246 s each on 4 vCPUs (AMD EPYC 9755)."]}